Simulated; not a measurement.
{"formula": "Li2BeBr4", "space_group": "I-42m", "property": "relaxed structure and formation energy", "method": {"name": "r²SCAN+rVV10", "program": "dft", "known_error": "On layered crystals in our tests, it missed measured formation enthalpies by 0.08 eV per atom and volumes by 1.9% on average. Its competing phases and elements may have used any of our builds. Put on one zero, their energies agreed within 0.13 meV per atom in nine of ten, but about one magnetic run in fifty ended in another state."}, "notes": ["The hull is built from a list of measured and predicted phases of these elements, in the same method. Most of those were relaxed by a learned potential and then loosely by DFT, which in a few left the potential's cell as it was.", "The formation energy is relative to bcc Li, hcp Be and solid Br₂.", "The gap of a halide in r²SCAN+rVV10 is typically 25 to 35% too narrow, by our tests."], "caution": "Some of these results are doubtful; see the notes after them.", "values": {"formation_energy_eV_per_atom": -1.453, "energy_above_hull_meV_per_atom": 33, "cohesive_energy_eV_per_atom": 3.32, "band_gap_eV": 5.65, "gap_is_direct": true, "least_direct_gap_eV": 5.65, "density_g_per_cm3": 3.16, "volume_Å3_per_atom": 25.69, "magnetic_order": "none", "dimensions_of_bonding": 2, "is_polar": false, "nearest_neighbours_Å": {"Be–Br": 2.2, "Li–Br": 2.53}, "neighbours": {"Li": "4 Br at 2.53 Å [LiBr₄, with angles of 89, 118 and 123°]", "Be": "4 Br at 2.20 Å [BeBr₄ tetrahedron]", "Br": "1 Be at 2.20 Å and 2 Li at 2.53 Å"}, "shortest_distances_of_other_pairs_Å": {"Li–Be": 3.1}, "lowest_mixture_of_other_formulas": [{"formula": "LiBr", "space_group": "Fm-3m", "share_of_atoms": 0.571, "formation_energy_eV_per_atom": -1.736, "structure_is_from": "the Materials Project"}, {"formula": "BeBr2", "space_group": "Ibam", "share_of_atoms": 0.429, "formation_energy_eV_per_atom": -1.137, "structure_is_from": "the Materials Project"}], "energy_above_that_mixture_meV_per_atom": 26}, "structure": {"cell": {"a": 6.202, "c": 9.351}, "sites": [["Li", "4c", 0, 0.5, 0], ["Be", "2a", 0, 0, 0], ["Br", "8i", 0.2093, 0.2093, 0.1297]], "relaxed_in": "r²SCAN+rVV10", "before_relaxation": {"source": "a calculated one from the Alexandria database", "space_group": "I-42m", "cell": {"a": 6.19, "c": 11.754}, "sites": [["Li", "4c", 0, 0.5, 0], ["Be", "2a", 0, 0, 0], ["Br", "8i", 0.2078, 0.2078, 0.1069]]}}, "notes_on_the_results": {"notes": ["DFT reaches this structure both by itself and after a learned potential has taken the relaxation's first steps. No distortion of lower symmetry was looked for, except any that an order of spins or orbitals brings, so the crystal may be unstable against one.", "The crystal's relaxation moved far from the starting structure.", "Through its 4 Br, Li shares edges with 2 Be, and corners with 4 Li (Li–Br–Li 120°). Through its 4 Br, Be shares edges with 4 Li.", "The strongest bonds, judged by their lengths, form layers, and the shortest contact between those is Br–Br at 3.86 Å.", "The crystal lies 33 meV per atom above another structure of this formula, one built by analogy in space group Pnma. That structure has a formation energy of −1.486 eV per atom and 22.5 Å³ per atom, and is listed with 28 atoms in its primitive cell. On its own mesh of k-points, that structure's gap is 5.8 eV in r²SCAN+rVV10.", "No moments survive from a start with parallel spins.", "The band gap is direct, at Γ."]}, "run_times": {"relaxation_and_ground_state": ["The learned potential PET-MAD, first guess at the structure, which DFT may not use (7 atoms): 11 s on 4 vCPUs (AMD EPYC).", "r²SCAN+rVV10 single point, 2 runs (7 atoms, 75 k-points, spin-polarised): 8 to 9 s each on 4 vCPUs (Intel Xeon).", "r²SCAN+rVV10 relaxation, 5 runs (7 atoms): from 7 s (75 k-points, 2 steps) to 12 s (75 k-points, 8 steps) on 4 vCPUs (Intel Xeon), summing to 47 s.", "r²SCAN+rVV10 single point with band energies, 2 runs (7 atoms, 75 k-points): 5 s (bands at 3 k-points) and 9 s (bands at 59 k-points) on 4 vCPUs (Intel Xeon).", "Together these used 5.9 vCPU-minutes."]}}